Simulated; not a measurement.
{"formula": "Sc5RuGa4", "space_group": "P4/mmm", "property": "surface energy and work function", "of": {"face": "(1 0 0)", "terminations": ["RuGa4, with 5 Sc at 1.65 Å beneath it as cut", "5 Sc, with RuGa4 at 1.65 Å beneath it as cut"]}, "method": {"name": "r²SCAN on a slab", "program": "dft", "known_error": "In our r²SCAN tests, work functions were 0.2 eV too low on average and up to 0.7 (37 faces of 16 crystals), and five elements' mean surface energies within 21% of measurement; compounds' are untested."}, "notes": ["The surface stress is rough: in our test on one face of a metal, it went from 0.8 to 1.9 N/m with the mesh and the thickness.", "The cut breaks 29.0 Sc–Ga (2.87 to 2.90 Å), 9.1 Sc–Sc (3.29 Å), 7.3 Ga–Ga (3.29 Å) and 7.3 Sc–Ru (2.77 Å) bonds per nm², for the two new faces together.", "The slab's two sides differ, so its energy and stress are their means, and any pair of numbers is in the order of the terminations.", "The slab is bare and stoichiometric. A learned potential (PET-OMat) chose its cut and starting positions, from which r²SCAN relaxed it, with its middle held. A reconstruction may have been missed, and no other thickness was tried."], "caution": "Some of these results are doubtful; see the notes after them.", "structure": {"cell": {"a": 3.294, "c": 16.748}, "sites": [["Sc", "1a", 0, 0, 0], ["Sc", "2g", 0, 0, 0.2065], ["Sc", "2g", 0, 0, 0.4102], ["Ru", "1d", 0.5, 0.5, 0.5], ["Ga", "2h", 0.5, 0.5, 0.1036], ["Ga", "2h", 0.5, 0.5, 0.31]], "relaxed_in": "r²SCAN", "starting_structure": "a calculated one from the Alexandria database", "slab": {"atoms": 40, "thickness_A": 13.2, "surface_cell": {"a": 3.29, "b": 16.75, "gamma": 90.0}}}, "values": {"mean_surface_energy_J_per_m2": 1.8, "work_function_eV": [4.21, 3.52], "mean_tensile_surface_stress_averaged_over_directions_N_per_m": 1.1, "outer_atoms_move_out_from_slab_middle_A": [{"Ru": -0.26, "Ga": -0.1}, {"Sc": -0.06}]}, "ground_state": {"method": "r²SCAN", "program": "dft", "energy_above_hull_meV_per_atom": 20, "magnetic_order": "none"}, "notes_on_the_results": {"notes": ["The final run, on a finer mesh than the relaxation's, leaves forces of up to 0.10 eV/Å, so the moves are rough."]}, "run_times": {"this_property": ["The learned potential PET-OMat, first guess at the structure, which DFT may not use (10 atoms): 7 s on 4 vCPUs (AMD EPYC).", "The learned potential PET-OMat, screening and relaxations of candidate slabs, 3 runs (at most 112 atoms): from 26 s (1 face) to 2.8 min (15 faces) on 16 vCPUs, summing to 4.2 min.", "r²SCAN relaxation in a fixed cell, 3 runs (cell with vacuum): from 16 s (10 atoms, 121 k-points, 4 steps) to 3.2 min (40 atoms, 33 k-points, 14 steps) on 16 vCPUs (Intel Xeon), summing to 6.2 min.", "r²SCAN single point (10 atoms, 289 k-points, cell with vacuum): 58 s on 4 vCPUs (Intel Xeon).", "r²SCAN single point, 5 runs: from 17 s (10 atoms, 1,156 k-points) to 2.0 min (40 atoms, 68 k-points, cell with vacuum) on 16 vCPUs (Intel Xeon), summing to 4.9 min.", "Together these used 4.2 vCPU-hours.", "These runs were for 3 cuts of its faces together."]}}